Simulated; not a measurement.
{"formula": "K3PO3S", "space_group": "R3c", "property": "band gap under pressure", "method": {"name": "r²SCAN, from cells of slightly less and more volume with the shape and atoms relaxed, at 0 K", "program": "dft", "known_error": "In our tests of r²SCAN on nine mostly stiff crystals without moments, the gap's dE/d ln V was on average 1.0 eV from the measured one and its dE/dP 7 meV per GPa, though a soft crystal's error per GPa can be many times that."}, "notes": ["The remaining notes are on the crystal's structure and ground state.", "The gap in r²SCAN is typically 20 to 30% too narrow, by our tests."], "caution": "The crystal's structure or ground state is in some doubt; see the notes after the results.", "values": {"gap_slope_with_pressure_meV_per_GPa": 158, "gap_slope_with_log_volume_eV": -4.87, "least_direct_gap_slope_with_log_volume_eV": -4.87, "hydrostatic_bulk_modulus_GPa": 30.8}, "structure": {"cell": {"a": 9.295, "c": 13.035}, "sites": [["K", "18b", 0.0015, 0.311, 0], ["P", "6a", 0, 0, 0.2887], ["O", "18b", 0.0081, 0.1616, 0.8237], ["S", "6a", 0, 0, 0.1262]], "relaxed_in": "r²SCAN", "starting_structure": "a calculated one, made by putting other elements into a structure from the Materials Project or the Crystallography Open Database and relaxing it with the learned potential PET-OMat"}, "ground_state": {"method": "r²SCAN", "program": "dft", "energy_above_hull_meV_per_atom": 12, "band_gap_eV": 4.36, "magnetic_order": "none"}, "notes_on_the_results": {"notes": ["With 2% less and more volume (steps of 0.02 in ln V), and the shape and atoms relaxed, the pressure changes by +0.65 and −0.58 GPa, which is a bulk modulus of 30.8 GPa. Each 1% of volume changes a by 0.29% and c by 0.42%.", "The r²SCAN gap changes by +98 meV when squeezed and by −96 meV when stretched, so dE/d ln V is −4.87 eV and dE/dP is 158.2 meV per GPa.", "The gap stays direct, so the least direct gap has nearly the same slope.", "The remaining notes are on the crystal's structure and ground state.", "The crystal lies 12 meV per atom above another structure of this formula, one from OQMD in space group P2_1/m."]}, "run_times": {"this_property": ["r²SCAN relaxation in a fixed cell, 5 runs (16 atoms, 112 k-points): from 6 s (3 steps) to 22 s (5 steps) on 16 vCPUs, summing to 67 s.", "r²SCAN single point with band energies, 3 runs (16 atoms, 32 k-points, bands at 24 k-points): 10 to 17 s each on 4 vCPUs, summing to 43 s.", "Together these used 21 vCPU-minutes."]}}